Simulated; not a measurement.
{"material": "amorphous P₂Zr₂O₉ on Si", "family": "amorphous insulators on silicon, germanium and other cubic channels", "design": {"channel": "Si", "host": "P", "guest": "Zr", "share": 0.5, "nitrogen": 0}, "what": "band alignment of amorphous P₂Zr₂O₉ and Si(001), as the mean of 10 stacks", "method": "A stack is periodic, with two abrupt interfaces on Si(001), and has no native oxide, interlayer, hydrogen or fixed charge. The insulator has just enough extra anions to take the electrons of the faces' cut bonds. The insulator was melted and quenched between the faces by the learned potential PET-MAD, with every mass set to 25 u, under restraints that keep the channel whole, its back bonds free of anions, the anions apart and the film unpolarised. Then r²SCAN relaxed it for up to about eight steps at one k-point, with the channel's inner planes held, and lined up the two sides by the potentials at their atoms. The insulator's edges are medians over 6 cells of the glass alone, which PET-MAD quenched and r²SCAN relaxed. They are from PBE0 with 1/ε∞ of exact exchange, in one snapshot of PET-MAD's zero-point and 300 K vibrations. The channel's edges are HSE06's at r²SCAN's lattice, with the valence edge raised as spin–orbit coupling raises r²SCAN's. The code is our DFT code, but for the channel's lattice and spin–orbit shift and the glass's ε∞, which are VASP's. The optical permittivity is from r²SCAN in VASP.", "check_against_measurements": {"summary": "This method failed its check, against internal photoemission from one group on 12 channels and photoemission from seven groups on silicon. Between channels, a change in the insulator's conduction edge over the channel's valence edge was 0.68 eV off (root mean square), where 0.5 was allowed and predicting no change gives 0.70. A change of insulator was 0.69 eV off for electrons, against 0.64, and 0.87 for holes, against 0.92. Without silica, both were about twice as far off as predicting no change. Against internal photoemission, the conduction edges of insulators other than silica lay 0.5 eV too low on silicon, on average, and 0.5 eV too high on germanium. Barriers for holes were 0.7 eV too high on average, and Al₂O₃'s and HfO₂'s on silicon 0.9 to 2.3 eV too high. Nine of the alloy channels weren't compared, SiGe among them. The channel's gap, which the barrier for electrons subtracts, is unchecked, as are the density, the permittivity and the bonds.", "properties": {}}, "caveats": ["The potential feels no long-range field, and it sets where the ions near the interface end up, and so the interface's dipole. Melting eight pairs again in r²SCAN moved their mean barriers by up to 0.7 eV, and the standard errors leave that out.", "A stack has a gap if r²SCAN gives it over 0.3 eV at its one k-point. The others are averaged in, and the mean is unsound if they are the majority.", "By our own rule, a cell is partly crystallised if its cations' strongest Bragg peak is over half a perfect crystal's. Glassy ones have 0.15 to 0.4 of it, and some lie between.", "The hybrid's gaps of these glasses can miss those of real films by about 2 eV either way. Silica's is 9.9 eV against a measured 8.9 (Afanas'ev and Stesmans, 2000)."], "against_photoemission": "This very pair wasn't compared. In the check's ZrO₂ on Si, the insulator's conduction edge over the channel's valence edge is 0.57 eV below the median of 3 series of measurements (whose values span 1.0 eV), and the barrier for holes is 0.30 eV above the median of 3 series of measurements (whose values span 0.6 eV). This design may miss by another amount.", "percent_of_stacks_with_a_gap": 80.0, "channel_gap_ev": 1.117, "values": {"electron_barrier_ev": 2.319, "hole_barrier_ev": 4.177, "insulator_gap_ev": 7.613, "density_g_cm3": 3.295, "optical_permittivity": 2.894}, "standard_errors_of_sampling": {"electron_barrier_ev": 0.175, "hole_barrier_ev": 0.169, "insulator_gap_ev": 0.16, "density_g_cm3": 0.078, "optical_permittivity": 0.071}, "standard_deviation_between_stacks_ev": 0.462, "with_the_glass_edges_from": {"r2scan": {"electron_barrier_ev": 1.233, "hole_barrier_ev": 2.537}, "hse06": {"electron_barrier_ev": 1.624, "hole_barrier_ev": 3.317}, "dielectric_dependent_pbe0_at_rest": {"electron_barrier_ev": 2.312, "hole_barrier_ev": 4.306}}, "partly_crystallised_but_counted_with_the_rest": {"stacks": "0 of 10", "cells_of_the_glass": "0 of 6"}, "definitions": "The barrier for holes is the channel's valence edge less the insulator's, and that for electrons is the insulator's conduction edge less the channel's. By our own rule, the glass's valence edge passes over one filled level for every 20 anions, which in oxides usually puts it 0.2 to 0.7 eV under the highest, and with nitrogen can put it further. Its conduction edge passes over up to as many empty levels that are spread over fewer than ten atoms.", "run_times": ["r²SCAN and HSE06 on the channel's crystal in our DFT code (8 atoms): 26 s on 16 vCPUs (Intel Xeon).", "melt, quench and vibrations of the glass with PET-MAD, 6 runs (104 atoms): 822 to 900 s each on 4 vCPUs (Intel Xeon).", "r²SCAN relaxation of the glass in our DFT code, 6 runs (104 atoms): 122 to 902 s each on 16 vCPUs (AMD EPYC, Intel Xeon).", "levels of the glass in our DFT code, once with HSE06 and twice with dielectric-dependent PBE0, 6 runs (104 atoms): 188 to 591 s each on 16 vCPUs (AMD EPYC, Intel Xeon).", "melt and quench of the insulator on the channel with PET-MAD, 10 runs (221 atoms): 608 to 1,240 s each on 16 vCPUs (AMD EPYC, Intel Xeon).", "r²SCAN relaxation of the stack in our DFT code, 10 runs (221 atoms): 130 to 341 s each on 16 vCPUs (AMD EPYC, Intel Xeon)."]}